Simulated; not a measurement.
{"formula": "La2MgMnO6", "space_group": "R-3", "property": "vacancy", "of": {"defect": "La vacancy", "charge": 0}, "method": {"name": "r²SCAN+U (U = 1.7 eV on Mn) supercell, relaxed in a fixed cell", "program": "dft", "known_error": ""}, "notes": ["It is in an antiferromagnetic supercell of 80 atoms that repeats every 10.9 Å.", "In the compound the chemical potential of La is at most its element's, and wherever it is lower, the vacancy costs less by as much.", "Only the neutral defect was calculated, though in a crystal with a gap a charged one may cost less.", "The remaining notes are on the crystal's structure and ground state.", "In our tests on oxides, the gap in r²SCAN with a U missed measured ones by 0.5 eV on average, and was about as often too wide as too narrow.", "r²SCAN+U can choose the wrong magnetic order, or give one to a crystal that really has none."], "values": {"formation_energy_with_its_atom_put_in_its_element_eV": 13.71, "element_as": "double hcp La (space group P6_3/mmc)", "change_of_net_moment_muB": 1.0}, "structure": {"cell": {"a": 5.517, "c": 13.282}, "sites": [["La", "6c", 0, 0, 0.2505], ["Mg", "3a", 0, 0, 0], ["Mn", "3b", 0, 0, 0.5], ["O", "18f", 0.0138, 0.4483, 0.2479]], "relaxed_in": "r²SCAN+U (U = 1.7 eV on Mn)", "starting_structure": "a calculated one from the Materials Project"}, "ground_state": {"method": "r²SCAN+U", "program": "dft", "energy_above_hull_meV_per_atom": 0, "magnetic_order": "antiferromagnetic"}, "notes_on_the_results": {"notes": ["Relaxing moves the nearest atoms: 9 O by 0.13 Å outwards on average.", "The crystal's gap in r²SCAN+U is 2.94 eV, and the vacancy leaves 3.0 empty states about 0.3 eV above the valence band.", "If La's charge in the crystal is +3, as was assumed, its vacancy leaves three holes. A U can hold them on single atoms, so relaxations were started with them on chosen atoms, and with none chosen. In the lowest, no single atom with a U takes up much of them. Every start ended in that state. No start put a lone hole on a single anion. Other placements may be lower.", "A learned potential (PET-OMat) gave DFT its first guess, and found no other low minimum by pushing the atoms around this vacancy. Four further starting structures for DFT had a new bond between two of the vacancy's anions, or one anion moved into the empty site. Those gave no clearly lower form. Also relaxed: the same site from a starting structure with bonded anions, 0.25 eV higher (its largest move is O's 0.99 Å and its shortest new contact is O–O at 1.46 Å); the same site from a starting structure with bonded anions, 0.59 eV higher (its largest move is O's 1.12 Å and its shortest new contact is O–O at 1.47 Å); the same site from a starting structure with an anion in the empty site, 2.65 eV higher (its largest move is O's 2.69 Å and its shortest new contact is O–O at 2.16 Å)."]}, "run_times": {"this_property": ["The learned potential PET-OMat, relaxations of a supercell with a vacancy (79 atoms, 1 defect position): 2.0 min on 16 vCPUs (AMD EPYC).", "r²SCAN+U relaxation in a fixed cell, 16 runs (9 k-points, spin-polarised): from 82 s (80 atoms, 5 steps) to 7.8 min (79 atoms, 24 steps) on 16 vCPUs (AMD EPYC), summing to 63 min.", "r²SCAN+U single point, 3 runs (spin-polarised): from 8 s (20 atoms, 36 k-points) to 80 s (79 atoms, 16 k-points) on 16 vCPUs (AMD EPYC), summing to 1.7 min.", "Together these used 18 vCPU-hours.", "Its runs, timed or not, include those on the perfect crystal, but not any shared ones behind its element's energy."]}}